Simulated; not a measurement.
{"formula": "C8H9N3O", "space_group": "P-1", "property": "effective masses", "method": {"name": "r²SCAN+rVV10 without spin–orbit coupling or phonons, as the bare bands' conductivity masses, averaged over each edge's carriers at 300 K", "program": "The DFT code and BoltzTraP2 26.3.1"}, "notes": ["A carrier's mass is the harmonic mean over directions.", "The distance to the next band is the least at one k-point, among the states within 0.1 eV of the edge.", "A density-of-states mass gives the effective density of states at 300 K, and can lie under the conductivity mass where a band isn't parabolic.", "Values are capped at 50 mₑ. A heavier mass is only rough, and the interpolation's noise can make it far too light.", "Coordinates of k are in the reciprocal axes of the conventional cell.", "The remaining notes are on the crystal's structure and ground state.", "In a crystal of molecules, the gap in r²SCAN+rVV10 was typically 35 to 45% narrower than by G₀W₀ in our tests."], "values": {"electron_mass_mₑ": 5.9, "electron_masses_by_direction_mₑ": {"at 16° from [101]": 4.3, "at 22° from the normal to the bc plane": 6.4, "at 8° from b": 8.4}, "electron_density_of_states_mass_mₑ": 4.5, "effective_density_of_conduction_states_at_300_K_per_cm3": 2.4e+20, "conduction_bottom_at": "zone-boundary point k = (0.5, 0.5, 0.5)", "distance_to_the_next_conduction_band_eV": 0.26, "hole_mass_mₑ": 14, "hole_masses_by_direction_mₑ": {"at 5° from [10−1]": 5.7, "at 19° from [111]": 38, "at 19° from the normal to the ac plane": "over 50"}, "hole_density_of_states_mass_mₑ": 13, "effective_density_of_valence_states_at_300_K_per_cm3": 1.1e+21, "valence_top_at": "Γ", "distance_to_the_next_valence_band_eV": 0.02}, "structure": {"cell": {"a": 6.552, "b": 7.086, "c": 8.64, "alpha": 76.69, "beta": 75.59, "gamma": 81.94}, "sites": [["C", "2i", 0.2009, 0.0562, 0.3087], ["C", "2i", 0.1999, 0.6487, 0.3577], ["C", "2i", 0.2208, 0.9721, 0.1797], ["C", "2i", 0.2431, 0.0851, 0.0169], ["C", "2i", 0.2457, 0.6798, 0.0653], ["C", "2i", 0.2699, 0.9965, 0.8895], ["C", "2i", 0.2957, 0.1128, 0.7295], ["C", "2i", 0.3021, 0.6977, 0.7747], ["H", "2i", 0.1951, 0.4992, 0.3499], ["H", "2i", 0.1879, 0.9752, 0.4322], ["H", "2i", 0.0531, 0.6977, 0.4356], ["H", "2i", 0.155, 0.6392, 0.7781], ["H", "2i", 0.2036, 0.2123, 0.2854], ["H", "2i", 0.2408, 0.2417, 0.9982], ["H", "2i", 0.4269, 0.5797, 0.7833], ["H", "2i", 0.3333, 0.659, 0.4089], ["H", "2i", 0.3494, 0.8014, 0.6609], ["O", "2i", 0.2409, 0.5035, 0.0835], ["N", "2i", 0.2238, 0.77, 0.1946], ["N", "2i", 0.2749, 0.7959, 0.9105], ["N", "2i", 0.3162, 0.2165, 0.6028]], "relaxed_in": "r²SCAN+rVV10", "starting_structure": "a measured one from the Crystallography Open Database"}, "ground_state": {"method": "r²SCAN+rVV10", "program": "dft", "energy_above_hull_meV_per_atom": 243, "magnetic_order": "none"}, "notes_on_the_results": {"notes": ["Holes, whose edge lies at Γ: 5.68 mₑ at 5° from [10−1], 38.2 at 19° from [111] and 83 at 19° from the normal to the ac plane, with a harmonic mean of 14.0. Their density-of-states mass, with all bands and valleys, is 12.8 mₑ. At the edge's own wavevector, the next band lies 0.24 eV lower. Among the states within 0.1 eV of the edge, that vertical distance falls to about 0.02 eV.", "The remaining notes are on the crystal's structure and ground state.", "Its volume ends 6% smaller than in the measured structure from which it began. The calculation leaves out thermal and zero-point expansion."], "on_the_method": {"known_error": "We have no test on crystals of molecules or on bands as narrow as its electrons' and holes', whose masses depend strongly on the functional, and whose real carriers often hop as small polarons."}}, "run_times": {"this_property": ["r²SCAN+rVV10 single point with band energies, 5 runs (42 atoms, 32 k-points): from 7 s (bands at 85 k-points) to 33 s (bands at 320 k-points) on 16 vCPUs (AMD EPYC), summing to 1.7 min.", "BoltzTraP2, band interpolation and Boltzmann transport (42 atoms, 4 bands, 366 irreducible k-points): 5 s on 4 vCPUs (Intel Xeon).", "Together these used 28 vCPU-minutes."]}}